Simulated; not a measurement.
{"formula": "VMnAlC", "space_group": "P-3m1", "property": "magnetocrystalline anisotropy and orbital moments", "method": {"name": "r²SCAN with spin–orbit coupling, in the projected form, by second variation, summed by tetrahedra", "program": "dft", "known_error": "On 20 ferromagnetic metals in our tests, given their measured structures and orders, it had the measured easy direction for 16 and the anisotropy constant within a factor of two for 10, but another order can reverse its sign. r²SCAN has no unique form for spins that can tilt. On 60 random magnets with small cells, in the DFT code but with smearing, older PAW data and coarser k-meshes, the spin–orbit part in its multicollinear form, which we trust less, differed from the projected form's by a median of 21%, and had the other sign for 6. In the projected form, second variation came within 10% of self-consistent runs for 56 of the 58 of those that had both."}, "notes": ["These values belong to the calculated collinear order, which may well not be the real one, and another order would have others.", "The anisotropy is for 0 K, and includes the dipolar energy. We haven't tested the orbital moments against measurements.", "An element's sites are numbered as they come in the structure.", "The remaining notes are on the crystal's structure and ground state.", "r²SCAN can give a metal moments that are too large, or that the real one lacks, and can choose the wrong order."], "caution": "Some of these results are doubtful; see the notes after them.", "structure": {"cell": {"a": 2.873, "c": 12.943}, "sites": [["V", "2d", "1/3", "2/3", 0.0873], ["Mn", "2d", "1/3", "2/3", 0.4165], ["Al", "2d", "1/3", "2/3", 0.7471], ["C", "1a", 0, 0, 0], ["C", "1b", 0, 0, 0.5]], "relaxed_in": "r²SCAN", "starting_structure": "a calculated one from the Open Quantum Materials Database"}, "values": {"anisotropy_constant_MJ_per_m3": 0.014, "anisotropy_energy_meV_per_magnetic_atom": 0.0039, "easy_axis": "c", "direction_is_clear_of_the_k_point_error": false, "spin_magnetisation_T": 0.59, "orbital_moments_μB": {"spins along c": {"Mn": 0.018}, "spins along a": {"Mn": 0.02}}}, "ground_state": {"method": "r²SCAN", "program": "dft", "energy_above_hull_meV_per_atom": 65, "magnetic_order": "ferromagnetic", "kind_of_order_is_decided_in_this_method": false}, "notes_on_the_results": {"notes": ["Spin–orbit coupling is added to the collinear state by second variation. In r²SCAN the spin moments within atomic spheres are Mn 2.36, Al −0.05, C2 −0.27 μB.", "The easy axis comes out as c. Spins at right angles to it, along a, cost 0.0039 meV per magnetic atom more, so K = 0.0136 MJ/m³, to within about 0.0072 from the k-points and how they are summed. K is too near its error, so which direction is easier isn't settled.", "In meV per magnetic atom, the energy along a less that along c is made of +0.081 from spin–orbit coupling in second variation with smearing, −0.004 from removing the smearing and −0.073 from the dipolar fields between the atoms (without a sample's shape). Half the change in each element's spin–orbit energy is V −0.013, Mn +0.093, Al +0.000, C +0.000. That splits what two elements cause together equally between them, and would add up to the first part if second order were exact.", "Orbital moments are means over a site's atoms, projected on orthogonalised (Löwdin) atomic orbitals, in second variation, and positive where parallel to the atom's spin.", "The anisotropy field 2|K|/M would be 0.058 T and the hardness 0.22, but no field, magnetic hardness or energy product is given as a value, since K's sign isn't settled.", "The dipolar part is summed over the spin density of the run without spin–orbit coupling. It leaves out each atom's field on itself, taking an atom to be all the points that lie nearest to it. With touching spheres as the atoms, it would be −0.069 meV per magnetic atom, in place of −0.073.", "In its projected form, r²SCAN sees the spin density only along the direction that is being tested, so a tilt of the spins away from that direction has no exchange field.", "The finest k-mesh has 3,528 points. The directions' energies are summed on it by tetrahedra, which have no smearing but converge more slowly with the k-mesh. The density, the spin and orbital moments and the elements' shares have a Gaussian smearing of 0.1 eV. The PAW data and the cutoff, of 528 eV, are the defaults of the DFT code.", "The remaining notes are on the crystal's structure and ground state.", "The magnetic order is undecided, since the lowest states are too close to rank with confidence."]}, "run_times": {"this_property": ["r²SCAN single point (8 atoms, 441 k-points, spin-polarised): 15 s on 4 vCPUs (Intel Xeon).", "NumPy and SciPy, dipolar sum over the spin density: 3 s on 4 vCPUs (Intel Xeon).", "r²SCAN single point with force-theorem magnetic anisotropy, continued from the converged state (8 atoms, 441 k-points, 3,528-point k-mesh for the non-self-consistent bands, spin-polarised): 84 s on 4 vCPUs (Intel Xeon).", "Together these used 6.8 vCPU-minutes."]}}